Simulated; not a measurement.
{"formula": "NbV2O6", "space_group": "P1", "property": "orbital make-up of the electronic states", "method": {"name": "r²SCAN+U (U = 1 eV on V), with Löwdin's projections of the states", "program": "our DFT code", "known_error": "In our tests on eleven compounds of Cr to Ni, VASP's U, which acts on other orbitals than our DFT code's, gave the d states 1 to 9 points more of the valence edge, in one made the lowest empty state another band's, and moved the d states' centre up by up to 0.4 eV and the anion's p down by up to 0.6 in the five where those were compared, while another choice of orbitals often changes a share by 10 to 60% of itself."}, "notes": ["Our DFT code projects the states on free atoms' orbitals, made orthogonal by Löwdin's method, and our own script averages over energy, so counts and shares are approximate.", "A shell's centre is the mean energy of the middle 80% of its filled states, over all its element's atoms, and its marks are the means around their 10% and 90% points. Its count includes its share of the bonds, so a formally empty shell has one too.", "What a shell has below the lowest energy that is counted, as in the 2s bands of N, O and F, is left out, so its count can be short.", "Energies are from the valence-band top, and states are counted down to −12 eV. A shell may have gaps between its marks, so its centre is a mean and needn't be a level. Weight in a distant band can pull a mark far out, and the centre too.", "The U lowers the filled states of the shell that it acts on and raises the empty ones, so these figures depend on its size.", "The shares of the highest filled and the lowest empty state are means over any states that are degenerate with them. Those within 0.3 eV can differ, since a flatter band nearby can outweigh that state.", "The rest of the states lies in shells that aren't named, such as most elements' outer s, or in no orbital, as between the atoms. Most metals' empty p shells aren't projected on, so their neighbours' counts and shares take in part of that weight.", "The remaining notes are on the crystal's structure and ground state.", "In our tests on oxides, the gap in r²SCAN with a U missed measured ones by 0.5 eV on average, and was about as often too wide as too narrow.", "r²SCAN+U can choose the wrong magnetic order, or give one to a crystal that really has none."], "caution": "The crystal's structure or ground state is in some doubt; see the notes after the results.", "values": {"filled_shells": {"Nb 4d": {"electrons_per_atom": 2.5, "centre_eV": -5.36, "lower_mark_eV": -6.6, "upper_mark_eV": -2.8}, "V 3d": {"electrons_per_atom": 3.0, "centre_eV": -3.09, "lower_mark_eV": -6.4, "upper_mark_eV": -0.1}, "O 2p": {"electrons_per_atom": 4.9, "centre_eV": -4.3, "lower_mark_eV": -6.4, "upper_mark_eV": -2.4}}, "shares_within_0.3_eV_of_the_valence_band_top_percent": {"V 3d": 78, "O 2p": 18, "Nb 4d": 2, "the rest": 2}, "shares_within_0.3_eV_of_the_conduction_band_bottom_percent": {"V 3d": 74, "O 2p": 18, "Nb 4d": 5, "the rest": 3}, "shares_of_the_highest_filled_state_percent": {"V 3d": 76, "O 2p": 22, "Nb 4d": 1, "the rest": 2}, "shares_of_the_lowest_empty_state_percent": {"V 3d": 78, "O 2p": 13, "Nb 4d": 5, "the rest": 4}}, "structure": {"cell": {"a": 3.711, "b": 5.093, "c": 6.162, "alpha": 67.98, "beta": 78.98, "gamma": 73.45}, "sites": [["Nb", "1a", 0, 0, 0], ["V", "1a", 0.3406, 0.2133, 0.3736], ["V", "1a", 0.9688, 0.6927, 0.5639], ["O", "1a", 0.1274, 0.277, 0.6838], ["O", "1a", 0.1777, 0.6304, 0.2644], ["O", "1a", 0.4741, 0.1386, 0.0553], ["O", "1a", 0.4928, 0.7565, 0.5475], ["O", "1a", 0.892, 0.1128, 0.3434], ["O", "1a", 0.9295, 0.7655, 0.857]], "relaxed_in": "r²SCAN+U (U = 1 eV on V)", "starting_structure": "a calculated one from the Alexandria database"}, "ground_state": {"method": "r²SCAN+U", "program": "our DFT code", "energy_above_hull_meV_per_atom": 67, "magnetic_order": "antiferromagnetic"}, "notes_on_the_results": {"notes": ["The remaining notes are on the crystal's structure and ground state.", "The electrons with a U may settle in several states, and this is the lowest that a search found in this cell."]}, "run_times": {"this_property": ["Our DFT code, r²SCAN+U single point with density of states (18 atoms, 100 k-points, 990-point k-mesh for the density of states, spin-polarised): 1.8 min on 16 vCPUs (AMD EPYC)."]}}